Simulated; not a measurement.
{"formula": "CoMnGaO4", "space_group": "P4_122", "property": "band gap", "method": {"name": "HSE06, without phonons or spin–orbit coupling", "program": "dft", "known_error": "In our tests on 44 magnetic insulators of 3d metals, HSE06 missed the measured gap, mostly an edge of absorption, by 0.7 eV on average, and was usually too wide."}, "notes": ["The least direct gap is taken within one spin.", "The remaining notes are on the crystal's structure and ground state.", "r²SCAN+U can choose the wrong magnetic order, or give one to a crystal that really has none."], "structure": {"cell": {"a": 5.81, "c": 8.808}, "sites": [["Co", "4c", 0.2483, 0.2483, 0.375], ["Mn", "4a", 0, 0.2523, 0], ["Ga", "4b", 0.5, 0.2508, 0], ["O", "8d", 0.0298, 0.2484, 0.752], ["O", "8d", 0.2502, 0.4804, 0.9841]], "relaxed_in": "r²SCAN+U (U = 2.3 eV on Co and 1.7 eV on Mn)", "starting_structure": "a calculated one from the Open Quantum Materials Database"}, "values": {"band_gap_eV": 1.91, "gap_type": "indirect", "valence_top_at": "M", "conduction_bottom_at": "A", "least_direct_gap_eV": 1.96, "least_direct_gap_at": "M", "sizes_of_the_largest_moments_within_atomic_spheres_μB": {"Mn": 3.35, "Co": 2.51}}, "ground_state": {"method": "r²SCAN+U", "program": "dft", "energy_above_hull_meV_per_atom": 19, "band_gap_eV": 0.61, "magnetic_order": "ferrimagnetic"}, "notes_on_the_results": {"notes": ["Both edges belong to the majority spin."]}, "run_times": {"this_property": ["HSE06 single point (28 atoms, 32 k-points, spin-polarised): 81 s on 16 vCPUs (AMD EPYC)."]}}